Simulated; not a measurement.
{"formula": "BaTi2(P2O7)2", "space_group": "C2/c", "property": "refractive index and optical absorption", "method": {"name": "r²SCAN+U by independent particles, moved to HSE06's gap, without excitons, local fields, phonons or spin–orbit coupling", "program": "dft", "known_error": "We have no test on magnets, and in our tests on 54 other crystals with direct gaps over 1.2 eV, it missed the refractive index measured below the gap by 3% on average."}, "notes": ["In a magnet one shift for all transitions is crude, and those within an ion's own shell, which colour many such crystals, are missing.", "The onsets share the error of HSE06's gap. In our tests on seven magnetic oxides of Ti or V, HSE06's gap was 0.9 to 2.2 eV wider than the measured one.", "Coordinates of k are in the reciprocal axes of the conventional cell.", "The remaining notes are on the crystal's structure and ground state.", "r²SCAN+U can choose the wrong magnetic order, or give one to a crystal that really has none.", "A U can give moments to a compound with one d electron that really has none, as it does the metal SrVO₃, and VO₂, whose ions really pair."], "caution": "The crystal's structure or ground state is in some doubt; see the notes after the results.", "values": {"refractive_index_at_long_wavelengths": 1.69, "electronic_permittivity": 2.86, "refractive_index_at_589_nm": 1.71, "refractive_index_at_589_nm_by_polarisation": {"at 47° from a": 1.7, "along b": 1.7, "at 34° from c": 1.73}, "birefringence_at_long_wavelengths": 0.029, "birefringence_at_589_nm": 0.033, "abbe_number": 46, "onset_of_direct_absorption_at_1_per_μm_eV": 3.31, "onset_above_band_gap_eV": 0.35, "onset_of_direct_absorption_at_10_per_μm_eV": 5.99, "direct_absorption_at_589_nm_per_μm": 0, "efficiency_of_an_ideal_solar_cell_0.5_μm_thick_by_direct_absorption_percent": 1.3}, "structure": {"cell": {"a": 10.691, "b": 10.623, "c": 9.864, "beta": 102.65}, "sites": [["Ba", "4c", 0.25, 0.25, 0], ["Ti", "4a", 0, 0, 0], ["Ti", "4e", 0, 0.4472, 0.25], ["P", "8f", 0.0578, 0.3128, 0.5596], ["P", "8f", 0.2211, 0.0445, 0.2979], ["O", "8f", 0.0187, 0.179, 0.5825], ["O", "8f", 0.0356, 0.403, 0.8929], ["O", "8f", 0.0687, 0.3365, 0.4114], ["O", "8f", 0.1471, 0.0174, 0.4091], ["O", "8f", 0.1366, 0.0811, 0.1594], ["O", "8f", 0.1839, 0.4389, 0.2056], ["O", "8f", 0.1963, 0.3287, 0.6605]], "relaxed_in": "r²SCAN+U (U = 1.4 eV on Ti)", "starting_structure": "a calculated one from the Materials Project"}, "ground_state": {"method": "r²SCAN+U", "program": "dft", "energy_above_hull_meV_per_atom": 8, "magnetic_order": "ferromagnetic", "kind_of_order_is_decided_in_this_method": false}, "notes_on_the_results": {"notes": ["Every transition is moved up by 1.17 eV, which makes the least direct gap 2.98 eV, as in HSE06. That is also its band gap, to within 0.02 eV.", "The transition across r²SCAN+U's least direct gap, at the zone-boundary point k = (0, 1, 0), is forbidden or nearly so: its Kane energy 2|p|²/m is under 0.01 eV. No transition at that point up to 3.0 eV higher has a mean Kane energy of 1 eV.", "Direct absorption that is under 1 per μm, but can still matter in a thick piece, begins at the least direct gap of 2.98 eV.", "Some polarisation reaches 1 per μm at 3.27 eV, and each has done so by 5.45 eV. But they don't all reach it at once until 5.73 eV.", "Up to 10 eV, the mean ε₂, smoothed, has peaks of 1.3 at 6.8 eV and 1.9 at 9.1 eV.", "Sunlight (AM1.5G) offers 2.0 mA/cm² above the band gap of 2.97 eV, of which a film 500 nm thick on a mirror, with no reflection at its front, absorbs 0.6. With only the radiative loss of a perfect absorber with that gap, a film's efficiency would be 1.3%.", "The remaining notes are on the crystal's structure and ground state.", "The magnetic order is undecided, since the lowest states are too close to rank with confidence.", "The gap depends on the order: in r²SCAN+U and on the same k-points, another state, with a net moment of 1.0 μB per formula unit, has a gap that is 0.05 eV wider."]}, "run_times": {"this_property": ["HSE06 single point with band energies (42 atoms, 18 k-points, bands at 2 k-points, spin-polarised): 87 s on 32 vCPUs (AMD EPYC).", "r²SCAN+U single point with independent-particle optics, 2 runs (42 atoms, 75 k-points, spin-polarised): 2.1 min (1 k-point for the optics, 89 empty bands) and 18 min (150 empty bands) on 16 vCPUs (AMD EPYC).", "Together these used 6.3 vCPU-hours."]}}